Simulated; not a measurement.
{"material": "amorphous C₉₃H₇ at 2.508 g/cm³", "nominal_atomic_percent": {"C": 93.0, "H": 7.0}, "how_its_cells_were_made": "Learned potentials (NEPs) cooled 6 melts of about 106 atoms (starting temperature 4000 K) at 140 to 560 K/ps, at the stated density. Of several coolings of each, the amorphous one of lowest energy was annealed by the learned potential PET-MAD. The amorphous ones were 4 from NEP89. VASP, in r²SCAN+rVV10 without spin, then relaxed each glass's atoms at 0 K. Springs hindered gas molecules from forming while it was hot. The density is an input. So fast a quench leaves far more dangling bonds than a real film has, and the composition may really crystallise or unmix.", "cell": "Number 3 of 4. One cell's values scatter about the glass's.", "atoms_in_the_cell": {"C": 100, "H": 8}, "structure": {"method": "A learned potential's quench, last relaxed in r²SCAN+rVV10 by our DFT code.", "cubic_cell_side_angstrom": 9.285, "positions_angstrom": {"C": [[2.4, 5.32, 8.14], [7.73, 5.91, 6.57], [6.94, 4.66, 3.03], [3.79, 6.75, 1.49], [5.78, 1.38, 8.01], [3.98, 7.48, 7.67], [3.55, 5.87, 7.37], [7.42, 2.32, 3.84], [4.71, 1.13, 5.86], [0.1, 2.47, 5.72], [5.61, 2.83, 8.1], [4.63, 4.63, 1.33], [2.67, 1.53, 8.21], [6.63, 6.96, 3.74], [0.67, 9.24, 6.57], [2.49, 0.76, 3.16], [6.3, 6.26, 6.48], [3.5, 5.42, 1.65], [7.28, 0.57, 1.95], [2.85, 7.84, 1.73], [6.32, 5.17, 8.9], [9.17, 8.81, 8.98], [2.35, 8.39, 0.41], [8.51, 8.27, 3.82], [1.43, 9.16, 3.95], [4.34, 6.99, 5.22], [5.71, 2.53, 2.12], [4.66, 3.23, 1.62], [7.81, 4.48, 6.18], [7.01, 0.89, 3.38], [0.48, 8.41, 7.63], [8.73, 3.51, 6.68], [2.3, 4.9, 2.25], [0.33, 9.07, 3.18], [5.26, 8.32, 7.17], [6.08, 5.63, 3.63], [1.87, 7.16, 6.03], [0.53, 5.73, 0.31], [6.83, 0.56, 8.39], [2.45, 3.99, 8.65], [4.42, 3.41, 7.64], [1.07, 4.62, 1.32], [3.6, 4.66, 4.48], [8.85, 6.79, 6.15], [3.38, 0.43, 7.89], [6.96, 3.21, 2.55], [9.11, 7.6, 5.07], [5.63, 7.53, 5.88], [8.94, 1.66, 7.92], [4.7, 0.51, 7.17], [6.65, 4.05, 5.62], [0.57, 2.86, 3.21], [4.88, 9.23, 2.06], [2.5, 3.29, 6.28], [1.45, 3.04, 5.43], [1.55, 3.5, 4.11], [7.84, 3.43, 9.18], [7.2, 8.35, 1.6], [8.3, 0.8, 8.95], [5.7, 8.14, 1.46], [1.17, 6.0, 8.36], [1.15, 8.41, 5.35], [1.82, 3.62, 0.54], [5.13, 6.93, 1.11], [6.88, 6.16, 7.91], [1.74, 2.28, 0.99], [3.45, 4.14, 5.74], [3.31, 6.98, 6.39], [1.35, 1.73, 2.32], [5.59, 5.56, 0.71], [7.7, 7.42, 2.81], [6.41, 7.92, 4.67], [6.56, 2.64, 5.1], [8.16, 3.01, 1.37], [8.18, 7.76, 0.33], [4.83, 5.57, 4.6], [1.74, 1.33, 0.01], [6.52, 3.73, 8.71], [8.83, 2.43, 4.24], [7.21, 7.46, 8.48], [0.42, 0.63, 1.87], [0.79, 7.0, 7.2], [5.3, 1.95, 5.19], [2.52, 4.37, 3.56], [2.99, 2.92, 7.71], [3.15, 8.44, 8.53], [8.43, 6.32, 2.19], [7.31, 9.09, 4.41], [8.44, 5.02, 2.9], [1.14, 0.03, 0.52], [4.39, 4.65, 6.79], [8.37, 1.32, 1.21], [8.6, 3.01, 7.99], [5.57, 5.06, 5.9], [3.49, 9.12, 2.31], [8.82, 6.54, 0.91], [9.23, 3.88, 2.16], [6.5, 8.5, 8.02], [0.16, 1.26, 6.68], [5.85, 1.07, 2.32]], "H": [[3.99, 7.67, 4.44], [3.1, 1.39, 3.81], [8.85, 5.13, 3.91], [3.73, 2.69, 1.51], [7.1, 2.08, 5.87], [2.02, 7.48, 2.35], [1.7, 6.33, 5.35], [7.6, 0.29, 5.35]]}}, "density": {"method": "It's an input.", "g_per_cm3": 2.51}, "pressure": {"method": "The static pressure at that density, in r²SCAN+rVV10 by our DFT code.", "known_error": "It was within 1.5 GPa of VASP's in 19 films. It depends on the quench, and isn't a prediction of a deposited film's stress.", "gpa": -5.5}, "thermal_conductivity": {"method": "Calculated by the harmonic theory of Allen and Feldman, in r²SCAN+rVV10 without spin, by our plane-wave PAW DFT code. That relaxed the cell's atoms again at its volume, to 0.003 eV/Å, and found its force constants by perturbation theory, at 500 eV and the k-point (¼, ¼, ¼). They were interpolated to 4×4×4 wavevectors. The long-ranged forces of the Born charges are left out in this cell, where the filled and empty levels at that k-point, which may be a defect's, lie within 0.5 eV, and the levels there are smeared by 0.05 eV. A mode's diffusivity sums its couplings to the others by the heat flux, and we gave that sum's delta function a Gaussian's standard deviation of 2.7 meV, which is four spacings of the lower half of the modes. The modes have Bose–Einstein statistics, and the structure is frozen at every temperature. Anharmonicity, the long free paths of sound waves, any electrons' heat and a film's interfaces are left out.", "known_error": "It failed its check, and can read far too low. For 17 films of silicon nitride, silicon and carbon at room temperature, it gave a median 0.7 of the measured value, and 0.4 to 1.0 for eight in ten. It told them apart no better than one constant does. Hydrogenated silicon came out at a third of the measured value, and a bulk diamond-like carbon at under a tenth. Three carbon films read 0.8 to 1.5 at room temperature, and 0.4 to 0.9 at 100 K.", "cautions": ["Some of these results are doubtful; see the notes after them."], "at_300_k_w_per_m_k": 1.76, "along_x_y_and_z_at_300_k_w_per_m_k": [1.62, 2.13, 1.51], "by_temperature_w_per_m_k": {"100 K": 0.425, "150 K": 0.788, "200 K": 1.15, "250 K": 1.48, "300 K": 1.76, "400 K": 2.17, "500 K": 2.44, "600 K": 2.62}, "notes_on_the_results": {"cautions": ["In this cell, halving or doubling the Gaussian changes the value at 300 K by 11%.", "In this cell, halving or doubling the Gaussian changes the value at 100 K by 35%."]}}, "notes_on_the_results": {"remarks": ["2 of the 6 melts ended with crystallites or stacked layers, and are left out."]}, "run_times": ["r²SCAN+rVV10 relaxation, perturbation theory and Allen–Feldman sums in our DFT code (108 atoms): 451 s on 16 vCPUs (AMD EPYC)."]}